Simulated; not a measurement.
{"formula": "Mn3TiO8", "space_group": "P6_3mc", "property": "lattice thermal conductivity", "of": {"temperature_K": 300}, "method": {"name": "the phonons' Boltzmann equation with three-phonon, four-phonon and isotope scattering but none by spins, and wave-like tunnelling between branches, on forces from r²SCAN+U", "program": "The DFT code, phono3py 4.13 and FourPhonon 1.3, with our own scripts for the force constants", "known_error": "In our test of r²SCAN near 300 K on 44 crystals that are bonded in three dimensions, it lay typically 13% above single crystals' measured values and 50% above polycrystals', and one in ten was off by a factor of 2. None of those was a metal or a magnet, or held hydrogen."}, "notes": ["The conductivity is a mean over directions, for the perfect lattice as it is at 0 K, whether or not that survives to this temperature.", "The force constants were fitted to the forces in 58 randomly displaced supercells, with Born charges found by perturbation theory with PBEsol+U, on the crystal as relaxed in that, with a U of 3.9 eV on Mn.", "The forces are those of the ferromagnetic state that was calculated, at 0 K. Heat that the spins carry is left out, and so is their scattering of phonons. That scattering would lower the lattice's part, above all where the spins are disordered. In our test at 300 K, MnF₂, MnO and MnTe, and NiO and Fe₂O₃ with a U, came out at 0.7 to 1.4 times their measured conductivities, but Cr₂O₃ at 3.4 times.", "The strongest bonds set the cubic forces' share, which says little of a loosely held atom.", "The carriers' medians are weighted by the heat that each mode carries, and that of the free path needn't be the product of the other two. These medians follow whichever modes still carry the heat, so more scattering can raise them.", "Branches are counted from the lowest at each wavevector.", "The phonons' mesh has 245 wavevectors, and a listed mode's share of the heat is that of all its equivalent wavevectors together. The modes nearest Γ also stand for the longer waves that the mesh misses, so their shares, and those of the lowest frequencies, depend on the mesh.", "Tunnelling between branches is in the conductivity, and is left out of the shares of the heat and of the medians.", "The crystal is taken as perfectly ordered, and any mixing of its elements on one kind of site, as in a solid solution, would usually lower the conductivity, and greatly if their masses differ widely.", "An element's sites are numbered in the order in which the structure lists them.", "The heat capacity and the diffusivity too are the vibrations' alone.", "Wavevectors q are in the reciprocal axes of the conventional cell.", "The remaining notes are on the crystal's structure and ground state.", "In our tests on oxides, the gap in r²SCAN with a U missed measured ones by 0.5 eV on average, and was about as often too wide as too narrow.", "r²SCAN+U can choose the wrong magnetic order, or give one to a crystal that really has none."], "caution": "The crystal's structure or ground state is in some doubt; see the notes after the results.", "values": {"conductivity_W_per_m_K": 22, "conductivity_by_axis_W_per_m_K": {"a": 25, "b": 25, "c": 16}, "isotopically_pure_conductivity_W_per_m_K": 22, "conductivity_in_100_nm_grains_W_per_m_K": 9.7, "conductivity_by_axis_within_one_100_nm_grain_W_per_m_K": {"a": 11, "b": 11, "c": 7.1}, "frequency_below_which_heat_is_carried_in_100_nm_grains_cm-1": {"50%": 111, "90%": 244}, "percent_of_heat_by_the_lowest_three_branches_in_100_nm_grains": 58, "lattice_thermal_diffusivity_mm2_per_s": 7.9, "isochoric_heat_capacity_MJ_per_m3_K": 2.78, "heat_carriers": {"median_free_path_nm": 120, "median_speed_km_per_s": 4.0, "median_lifetime_ps": 25, "percent_of_heat_capacity_that_carries_half_the_heat": 0.63}, "frequency_below_which_heat_is_carried_cm-1": {"50%": 80, "90%": 155}, "percent_of_heat_by_frequency_cm-1": {"0 to 50": 14, "50 to 75": 22, "75 to 100": 32, "100 to 125": 9, "125 to 150": 10, "150 to 175": 5, "175 to 200": 1, "200 to 225": 1, "225 to 250": 1, "over 250": 4}, "percent_of_heat_by_branch": {"1": 22, "2": 29, "3": 24, "4": 6, "5": 10, "6": 2, "7 to 72": 7}, "modes_that_carry_the_most_heat": [{"branch": 3, "at": "q = (1/7, 0, 0)", "equivalent_wavevectors": 6, "frequency_cm-1": 78, "speed_km_per_s": 7.9, "lifetime_ps": 48, "percent_of_heat": 10.6}, {"branch": 3, "at": "q = (1/7, 0, 1/5)", "equivalent_wavevectors": 12, "frequency_cm-1": 91, "speed_km_per_s": 7.3, "lifetime_ps": 24, "percent_of_heat": 7.2}, {"branch": 2, "at": "q = (1/7, 0, 0)", "equivalent_wavevectors": 6, "frequency_cm-1": 45, "speed_km_per_s": 4.5, "lifetime_ps": 90, "percent_of_heat": 6.7}, {"branch": 1, "at": "q = (1/7, 0, 1/5)", "equivalent_wavevectors": 12, "frequency_cm-1": 50, "speed_km_per_s": 4.0, "lifetime_ps": 67, "percent_of_heat": 6.1}, {"branch": 2, "at": "q = (1/7, 0, 1/5)", "equivalent_wavevectors": 12, "frequency_cm-1": 53, "speed_km_per_s": 4.3, "lifetime_ps": 54, "percent_of_heat": 5.9}, {"branch": 1, "at": "q = (1/7, 0, 0)", "equivalent_wavevectors": 6, "frequency_cm-1": 38, "speed_km_per_s": 4.0, "lifetime_ps": 67, "percent_of_heat": 3.8}, {"branch": 3, "at": "q = (0, 0, 1/5)", "equivalent_wavevectors": 2, "frequency_cm-1": 51, "speed_km_per_s": 6.7, "lifetime_ps": 66, "percent_of_heat": 2.9}, {"branch": 5, "at": "q = (1/7, 1/7, 1/5)", "equivalent_wavevectors": 12, "frequency_cm-1": 136, "speed_km_per_s": 6.4, "lifetime_ps": 14, "percent_of_heat": 2.6}], "heat_capacity_weighted_anharmonic_linewidth_percent_of_frequency": 0.8, "cubic_forces_at_classical_thermal_displacements_percent_of_harmonic": 13, "four_phonon_percent_of_heat_carrying_phonons_scattering": 2, "tunnelling_percent_of_conductivity": 2}, "structure": {"cell": {"a": 5.686, "c": 8.936}, "sites": [["Mn", "6c", 0.1681, 0.8319, 0], ["Ti", "2b", "1/3", "2/3", 0.2821], ["O", "2a", 0, 0, 0.1032], ["O", "2b", "1/3", "2/3", 0.8908], ["O", "6c", 0.1653, 0.8347, 0.3874], ["O", "6c", 0.4805, 0.5195, 0.1206]], "relaxed_in": "r²SCAN+U (U = 1.7 eV on Mn and 1.4 eV on Ti)", "starting_structure": "a calculated one from the Alexandria database"}, "ground_state": {"method": "r²SCAN+U", "program": "dft", "energy_above_hull_meV_per_atom": 49, "magnetic_order": "ferromagnetic"}, "notes_on_the_results": {"notes": ["The conductivity would be 2% higher without four-phonon scattering, and unchanged in the relaxation-time approximation.", "Our own correction for the longest sound waves, which phono3py's mesh samples poorly, gives 19% of the conductivity.", "The grains' walls are taken to scatter every phonon. The conductivity in grains includes 0.34 W/(m K) of tunnelling, which was calculated again with the walls' scattering added to the modes' widths. The values by axis within one grain include tunnelling.", "By the fitted force constants, the lowest optical mode at Γ is 100 cm⁻¹, moving the atoms mostly perpendicular to c, with 56% of its kinetic energy on Mn, 28% on O and 16% on Ti; and the lowest mode of the waves that double the cell, at A, is 67 cm⁻¹, moving the atoms mostly perpendicular to c, with 51% of its kinetic energy on Mn, 34% on O (12% on O3 and 11% on O4) and 14% on Ti. A mode can be low because its atoms are heavy, so these shares needn't show which atom is held most loosely.", "A separate calculation of its harmonic spectrum, by frozen waves, found no imaginary mode at its own wavevectors.", "The remaining notes are on the crystal's structure and ground state.", "Learned potentials relaxed some other structures of this formula and put them higher, and DFT didn't calculate them, so one may still be lower."]}, "run_times": {"this_property": ["Drawing of randomly displaced supercells: 2 s on 4 vCPUs (AMD EPYC).", "r²SCAN+U single point, 62 runs (spin-polarised): from 18 s (72 atoms, 6 k-points) to 1.8 min (120 atoms, 6 k-points) on 16 vCPUs, summing to 43 min.", "PBEsol+U single point, 2 runs (24 atoms, spin-polarised): 17 s (48 k-points) and 31 s (245 k-points) on 4 vCPUs (AMD EPYC).", "PBEsol+U relaxation (24 atoms, 48 k-points, spin-polarised, 7 steps): 25 s on 4 vCPUs (AMD EPYC).", "PBEsol+U single point with band energies, 2 runs (24 atoms, 245 k-points, spin-polarised): 17 s (bands at 17 k-points) and 24 s (bands at 50 k-points) on 16 vCPUs (AMD EPYC).", "PBEsol+U DFPT permittivity and Born charges with their ground state (24 atoms, 75 k-points, further k-points of its own for the field's response, spin-polarised): 44 s on 16 vCPUs (AMD EPYC).", "phono3py and FourPhonon, phonon Boltzmann transport with three-phonon scattering and randomly sampled four-phonon processes, after a fit of force constants to given forces (24 atoms, 245 three-phonon q-points): 3.6 min on 16 vCPUs (Intel Xeon).", "Together these used 13 vCPU-hours."]}}